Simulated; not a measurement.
{"formula": "SrAgScSe3", "space_group": "Pnma", "property": "point defect", "of": {"defect": "Se vacancy", "site": ["Se", "4c", 0.1181, 0.25, 0.8651]}, "method": {"name": "r²SCAN supercell at one k-point, searched from several starting structures in PBEsol, corrected for its size, and set against HSE06's band edges", "program": "VASP 6.6.1, with our DFT code for the band edges and the permittivity, and pydefect 0.10.1 for the correction", "known_error": "Seven anion vacancies' levels were 0.6 eV from measured ones on average; formation energies were 0.5 eV off for Schottky and Frenkel pairs, nearly all in halides, and a like calculation of neutral oxygen vacancies was 0.8 eV off."}, "notes": ["The remaining notes are on the crystal's structure and ground state.", "r²SCAN puts Cu's and Ag's filled d levels too high, so such a compound's gap is typically 0.6 to 1.1 eV too narrow, and can close."], "caution": "Some of these results are doubtful; see the notes after them.", "values": {"host_band_gap_eV": 1.7, "stable_charges": [2, 0], "further_charges_may_be_stable": true, "transition_levels": [{"charges": "+2/0", "above_valence_band_eV": 0.23, "below_conduction_band_eV": 1.46}], "formation_energy_with_fermi_level_at_valence_band_top_eV": {"+2": 1.2, "+1": 1.53, "0": 1.67}, "formation_energy_with_fermi_level_in_mid_gap_eV": 1.67, "growth_for_these_energies": {"favours_the_defect": "most", "chemical_potentials_from_elements_at_0_K_eV": {"Se": -0.4}, "in_equilibrium_with": ["the phases into which the crystal would decompose, in its place", "elemental Ag", "solid Ag₂Se from the Materials Project"]}, "opposite_growth": {"chemical_potentials_from_elements_at_0_K_eV": {"Se": -0.04}, "in_equilibrium_with": ["the phases into which the crystal would decompose, in its place", "solid Ag₂Se from the Materials Project", "solid AgSe₂ (structure by analogy)"], "adds_to_formation_energy_eV": 0.35}, "capture_of_a_carrier": {"charge_before": 2, "captures": "electron", "zero_phonon_line_eV": 1.37, "relaxation_energy_eV": 0.6, "mean_phonon_energy_meV": 14, "huang_rhys_factor": 43.4, "classical_barrier_to_nonradiative_capture_eV": 0.25, "emission_peak_if_radiative_eV": 0.77, "emission_width_at_300_K_eV": 0.42}}, "structure": {"cell": {"a": 13.66, "b": 4.068, "c": 10.499}, "sites": [["Ag", "4c", 0.0043, 0.25, 0.0917], ["Sr", "4c", 0.2692, 0.25, 0.5481], ["Sc", "4c", 0.4857, 0.25, 0.8328], ["Se", "4c", 0.1181, 0.25, 0.8651], ["Se", "4c", 0.1427, 0.25, 0.2622], ["Se", "4c", 0.4017, 0.25, 0.0657]], "relaxed_in": "r²SCAN", "starting_structure": "a calculated one from the Open Quantum Materials Database"}, "ground_state": {"method": "r²SCAN", "program": "our DFT code", "energy_above_hull_meV_per_atom": 16, "magnetic_order": "none"}, "notes_on_the_results": {"notes": ["Charges from +2 to 0 were calculated, in a supercell of 72 atoms whose images lie 10.5 Å apart. There, at one mean-value k-point, away from Γ, VASP relaxed eight defect structures with PBEsol, and then, with r²SCAN, the best at each charge that the defect held. A relaxation stops, often at its first step in the second functional, once it is predicted to gain under 4 meV more in the first or 8 meV in the second, and that gain is counted. One that runs out of steps may have up to 50 meV left. The size correction (after Kumagai and Oba) uses a static permittivity taken as 14 to 20 by axis. In our DFT code's perturbation theory with r²SCAN a polar vibration is too near zero in frequency to fix the permittivity, and that vibration is taken as real and very soft. Of three sites it is on the one that is lowest at a charge of +2, by 0.17 and 0.32 eV in PBEsol. Its other charges were started only there, and on another site its levels may differ.", "Aligned by the mean electrostatic potential, HSE06's valence-band top lies 0.30 eV below r²SCAN's, and its conduction-band bottom 0.24 eV above r²SCAN's, whose gap is 1.17 eV with the supercell's settings. Unless it is said below, a deep level stays put while those edges move, so its depth changes by that edge's shift.", "The level (+2/0) takes more than one electron at once, but there the charge +1 lies 0.10 eV higher, so near that a negative U isn't shown.", "At a charge of +2, its 3 nearest Ag (at first 2.67 to 2.84 Å away) move about 0.15 Å outwards, its nearest Sc (at first 2.75 Å away) moves about 0.4 Å outwards, and its 2 nearest Sr (at first 3.19 Å away) move about 0.25 Å outwards. At a charge of 0, its 3 nearest Ag (at first 2.67 to 2.84 Å away) move by up to 0.8 Å inwards, its nearest Sc (at first 2.75 Å away) moves about 0.25 Å outwards, and its 2 nearest Sr (at first 3.19 Å away) move about 0.15 Å outwards.", "These energies put the crystal 16 meV per atom above its competing phases of other formulas, which is within the functional's error, so it is taken as level with them, which narrows the chemical potentials' range or fixes them.", "At a charge of +2 the defect can capture an electron from the conduction-band bottom, which frees 1.37 eV. The atoms then move, by 7.8 amu^½ Å in mass-weighted distance, and give 0.60 eV to phonons, so the emission peaks at 0.77 eV. Of that relaxation, 0.14 eV is the correction for the cell's size, mostly for the ions' polarisation beyond it. The motion and its forces are only those within the cell. By the forces that set off that motion, the phonons' mean energy is 14 meV, and so the Huang–Rhys factor is 43. That makes the band 0.21 eV wide at half its height in the cold, and 0.42 eV at 300 K. The two states' parabolas cross 0.25 eV up, which is the classical barrier to capture without light. Any error in HSE06's gap passes into these energies. This capture is at the level (+2/+1), 0.33 eV above the valence-band top and 1.37 eV below the conduction-band bottom. That isn't among the levels above, since the state at a charge of +1 misses being stable by 0.10 eV where it comes nearest. In that state, with one unpaired electron and 59% of the atoms' spin on three Ag, two Se and one Sc, its 3 nearest Ag (at first 2.67 to 2.84 Å away) move by up to 0.2 Å inwards, its nearest Sc (at first 2.75 Å away) moves about 0.25 Å outwards, and its 2 nearest Sr (at first 3.19 Å away) move about 0.15 Å outwards. Stiff modes rule the phonons' mean energy, so the Huang–Rhys factor is a lower bound. In our tests in GaN, this method's emission peaks were 0.15 to 0.9 eV too low.", "No run was made at a negative charge, since the search stops where PBEsol shows no level of the defect's own for more electrons, so such a state isn't ruled out. That near the valence-band top, and at so high a charge, (+2/0) may not lie in the gap at all, given the error of the correction for the cell's size.", "The level (+2/0) lies inside r²SCAN's own valence band, and would leave the gap if it moved with that edge to HSE06's."]}, "run_times": {"this_property": ["Our DFT code, r²SCAN single point (24 atoms, 20 k-points): 30 s on 4 vCPUs (Intel Xeon).", "Our DFT code, HSE06 single point (24 atoms, 32 k-points): 5.2 min on 32 vCPUs (Intel Xeon).", "Our DFT code, r²SCAN single point with band energies (24 atoms, 63 k-points, bands at 4 k-points): 23 s on 16 vCPUs (Intel Xeon).", "Our DFT code, r²SCAN DFPT Γ-point phonons, permittivity and Born charges with their ground state (24 atoms, 48 k-points, further k-points of its own for the field's response): 8.2 min on 16 vCPUs (Intel Xeon).", "pydefect, finite-size charge corrections, 10 runs: 2 to 3 s each on 4 vCPUs (AMD EPYC), summing to 24 s.", "Its runs, timed or not, include those on the perfect crystal, and any on an element, but not those behind its hull of competing phases."]}}